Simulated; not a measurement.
{"film": "amorphous In–Ga–Zn oxide (In:Ga:Zn = 3:1:2)", "defect": "one H in an oxygen vacancy", "method": "Plane-wave PAW DFT in VASP 6.6.1, with the potentials In_d, Ga_d_GW, Zn, O and H, at 450 eV, in a periodic amorphous cell of about 72 metal atoms, made self-consistent at the one k-point (¼, ¼, ¼). Each run begins with a rough one in PBEsol, which in a charged cell gives a BRMIX warning, as it starts from neutral atoms. Every run is a single point at a structure that r²SCAN relaxed in our DFT code, in a cell that a learned potential had quenched. A defect's structure is a minimum from a search about one site. It needn't be the lowest there, nor its charge the stable one. The cell has one defect for about 100 O, and a uniform background cancels any charge. Its O are matched to the perfect film's by the least movement, which also names any vacant site, and a distance from the defect is from the nearest of that site and its H. r²SCAN and LAK are meta-GGAs, and HSE06 is a screened hybrid. A quadrupole coupling, as NMR sees it, is C_Q = eQV_zz/h, where V_zz is the largest principal value in size of the electric field gradient at the nucleus, with the atoms at rest and no spin. η is that tensor's asymmetry, from 0 to 1, and near 1 the sign of C_Q means little. Q is 2.85783 for ²H, −25.58 for ¹⁷O, 772 for ¹¹⁵In, 107 for ⁷¹Ga and 122 for ⁶⁷Zn, in mb (Pyykkö, Mol. Phys. 116, 1328, 2018), the last good to 8%. The cores are frozen, so their polarisation is left out. The atoms described are any H, any hydroxyl's O, the nearest metal to any H on metal and, where electrons are trapped, the nearby metal or pair of metals whose spheres gain most s electrons in r²SCAN. Beside an H, those must also match the metals that hold the electrons in our DFT code. If that leaves no O or no metal, the most changed one is added, which is that within 4 Å whose 1s level the defect moves most, up or down. In, Ga and Zn count as bonded to O within 2.65, 2.35 and 2.5 Å, and to H within 2.45, 2.2 and 2.25, and H to O within 1.3.", "film's_making": "The film is modelled by 7 cubic, periodic and stoichiometric cells of 168 atoms, with no surface and no hydrogen of their own. A learned potential cooled each from a melt, at 10 K/ps from 1,900 to 700 K, at no pressure. 1 more of this film's cells was dropped for beginning to crystallise. r²SCAN relaxed the cells to zero pressure, though a cube keeps a shear stress of about 1 GPa, and aged them: it put a vacancy (neutral, and +2) or a proton at each O, or a hydride beside each metal atom, relaxed, undid that and relaxed again, and kept any form that was over 0.04 eV lower with no O–O or metal–metal bond. A wider search can still find lower ones. A sputtered or ALD film isn't made so, and its structure may differ.", "known_errors": "Against PySCF's r²SCAN with all electrons in 11 small molecules, the gradients at In, Ga and Zn were on average 10 to 12% too small with the usual potentials, and 2 to 4% with semicore ones, which free the next s and p shells. With either they were about 4% too small at O, and 3% too large at H. In four cells of amorphous InGaZnO₄, semicore potentials raised In's by 10%, Ga's by 9% and Zn's by 4%. No value here is corrected for that. In five defects' cells with the usual potentials, a cutoff of 600 eV or four k-points moved an element's in r²SCAN by under 1% on average. No larger cell was tried, and no second code has repeated a film.", "lab_check": "Against seven measured couplings of Zn, Ga and O in crystalline oxides and hydroxides, r²SCAN's median miss was 20%, which misses our bar of 15%, LAK's 20% and HSE06's 18%. r²SCAN's were 20 to 26% too small at three Ga, 43% at the one Zn, and up to 17% too large at three O. With semicore potentials, which we tried afterwards, its median miss was 18%. We found none at In or H, or in a film.", "series": "Quadrupole couplings: single H atoms in oxygen vacancies in amorphous In–Ga–Zn oxide (In:Ga:Zn = 3:1:2)", "cell": {"name": "cell 7, site 147", "atoms_with_no_defect": "In36 Ga12 Zn24 O96", "side_Å": 12.89, "film's_density_g/cm³": 6.19}, "charge": "−1", "hydrogen_is": "H on metal", "metals_about_the_vacant_site_in_the_perfect_film": "In3Ga", "atoms_within_4_Å_of_the_defect_or_described_below,_by_their_numbers_in_this_cell,_xyz_in_Å": "the vacant site: 0.61 -0.04 0.59; H 167: 0.00 0.00 0.00; Ga 39: -0.34 -1.43 -0.64; In 23: 1.59 1.55 0.00; In 26: 2.29 -0.25 1.93; In 6: -0.95 -0.21 2.18; O 163: -1.46 -1.84 0.84; O 115: 0.69 -1.49 2.66; O 136: -0.09 1.72 2.50; O 143: -2.47 0.87 -0.70; O 111: 2.24 -0.18 -1.58; O 83: -0.68 -0.98 -2.45; O 150: 0.13 2.84 -0.86; O 117: 0.84 -2.79 -0.81; Zn 67: 0.95 0.04 -3.03; Zn 65: 2.63 -2.06 -0.96; O 153: 3.41 -1.76 0.85; Zn 66: -1.84 2.66 -0.79; O 89: -2.63 1.07 2.10; O 148: 2.85 1.54 3.12; In 2: -2.88 -0.13 -2.37; O 114: 2.31 3.39 0.99; Zn 53: -3.83 0.64 0.63", "about_this_form": ["In r²SCAN this form's highest filled level lies over the conduction edge or within 0.3 eV of it, so in a larger cell the band may take its electrons.", "Its H is bonded as at charge +1, and metals nearby trap the two further electrons. Except in Ga-rich films with no In, such forms nearly always lie over their site's form at +1 in HSE06, even with the Fermi level at the conduction edge."], "nuclei": [{"nucleus": "²H of atom 167", "is": "an H on metal", "neighbours_(and_how_many_O_each_metal_has)": "Ga at 1.60 Å (3 O), In at 2.22 Å (4 O), In at 2.39 Å (5 O); nearest O at 2.49 and 2.71 Å", "C_Q_MHz": {"r²SCAN": 0.068, "LAK": 0.071, "HSE06": 0.069}, "η": {"r²SCAN": 0.32, "LAK": 0.32, "HSE06": 0.32}}, {"nucleus": "¹⁷O of atom 148", "is": "the most changed O within 4 Å", "neighbours_(and_how_many_O_each_metal_has)": "Zn at 1.97 Å (4 O), In at 2.09 Å (6 O), In at 2.22 Å (4 O), In at 2.33 Å (6 O)", "from_the_defect_Å": 3.73, "in_the_perfect_film": "Zn at 2.01 Å (4 O), In at 2.09 Å (5 O), In at 2.14 Å (6 O)", "moved_from_there_Å": 0.38, "in_the_perfect_film_in_r²SCAN": {"C_Q_MHz": -3.18, "η": 1.0}, "C_Q_MHz": {"r²SCAN": 2.77, "LAK": 2.67, "HSE06": 2.94}, "η": {"r²SCAN": 0.56, "LAK": 0.55, "HSE06": 0.6}}, {"nucleus": "⁷¹Ga of atom 39", "is": "the nearest metal to an H on metal", "neighbours": "O at 1.80, 1.89 and 1.90 Å; H at 1.60 Å; nearest metal Zn at 3.05 Å", "from_the_defect_Å": 1.6, "in_the_perfect_film": "O at 1.80, 1.84, 1.88 and 1.95 Å; nearest metal Zn at 3.01 Å", "moved_from_there_Å": 0.16, "in_the_perfect_film_in_r²SCAN": {"C_Q_MHz": 22.5, "η": 0.56}, "C_Q_MHz": {"r²SCAN": 26.5, "LAK": 26.5, "HSE06": 27.2}, "η": {"r²SCAN": 0.71, "LAK": 0.71, "HSE06": 0.72}}, {"nucleus": "¹¹⁵In of atom 23", "is": "a metal with a share of the trapped electrons", "neighbours": "O at 2.13, 2.21, 2.28 and 2.43 Å; H at 2.22 Å; nearest metal In at 2.73 Å", "from_the_defect_Å": 1.96, "in_the_perfect_film": "O at 2.07, 2.08, 2.13, 2.18 and 2.28 Å; nearest metal In at 3.04 Å", "moved_from_there_Å": 0.3, "s_electrons_gained_in_r²SCAN": 0.12, "in_the_perfect_film_in_r²SCAN": {"C_Q_MHz": -215, "η": 0.56}, "C_Q_MHz": {"r²SCAN": -348, "LAK": -364, "HSE06": -376}, "η": {"r²SCAN": 0.4, "LAK": 0.38, "HSE06": 0.39}}, {"nucleus": "¹¹⁵In of atom 26", "is": "a metal with a share of the trapped electrons", "neighbours": "O at 2.15, 2.16, 2.22 and 2.22 Å; nearest metal In at 2.73 Å", "from_the_defect_Å": 2.15, "in_the_perfect_film": "O at 2.08, 2.08, 2.09, 2.19 and 2.22 Å; nearest metal In at 3.11 Å", "moved_from_there_Å": 0.38, "s_electrons_gained_in_r²SCAN": 0.12, "in_the_perfect_film_in_r²SCAN": {"C_Q_MHz": 117, "η": 0.66}, "C_Q_MHz": {"r²SCAN": -248, "LAK": -264, "HSE06": -269}, "η": {"r²SCAN": 0.57, "LAK": 0.54, "HSE06": 0.56}}], "other_atoms_within_4_Å": {"columns": "the atom (and its neighbours), its distance from the defect in Å, C_Q in MHz in the perfect film in r²SCAN, the same here in r²SCAN, LAK and HSE06, and η here in r²SCAN", "rows": ["In 6 (5 O and 1 H, was 6 O) 2.23 -122 201 200 212 0.89", "O 163 (In3Ga, was In2Ga) 2.49 3.57 -2.53 -2.49 -2.60 0.93", "O 115 (In4) 2.52 4.45 4.57 4.19 4.83 0.29", "O 136 (InGaZn) 2.69 4.52 3.98 3.72 4.20 0.25", "O 143 (InZn2) 2.71 3.71 4.10 3.80 4.28 0.47", "O 111 (In2Zn2) 2.72 -1.52 2.40 2.33 2.59 0.33", "O 83 (InGaZn2) 2.72 2.67 2.44 -2.39 -2.45 0.98", "O 150 (In2Zn2) 2.97 2.19 2.40 2.23 2.57 0.73", "O 117 (InGaZn) 3.02 5.03 4.93 4.50 5.19 0.33", "Zn 67 (4 O) 3.18 -14.4 13.6 14.0 13.9 0.51", "Zn 65 (4 O) 3.25 14.6 10.0 10.0 10.1 0.43", "O 153 (In2Zn2) 3.29 1.58 2.39 2.35 2.49 0.65", "Zn 66 (4 O) 3.33 16.3 15.4 15.6 15.7 0.33", "O 89 (In2GaZn) 3.53 -1.04 -1.19 -1.17 -1.21 0.88", "In 2 (6 O) 3.73 -430 -408 -406 -431 0.73", "O 114 (In3Zn) 3.85 4.17 3.45 3.15 3.58 0.80", "Zn 53 (4 O) 3.93 9.2 -11.0 -11.0 -11.6 0.96"]}, "run_times": ["r²SCAN ground state, with core levels and field gradients, in VASP, 2 runs (168 atoms): 721 to 821 s each on 16 vCPUs (AMD EPYC).", "LAK ground state, with core levels and field gradients, in VASP (168 atoms): 491 s on 16 vCPUs (Intel Xeon).", "HSE06 ground state, with core levels and field gradients, in VASP (168 atoms): 2,150 s on 16 vCPUs (AMD EPYC)."]}